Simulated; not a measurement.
{"formula": "La2Zr2O7", "space_group": "Fd-3m", "property": "relaxed structure and ground state", "method": {"name": "PBE0", "program": "dft", "in_general": "The crystal is relaxed with density functional theory in a plane-wave PAW code, using PBE0, a hybrid functional with a quarter of exact exchange, with spin. DFT starts from a learned potential's guess (PET-MAD or PET-OMat) where that lies near the starting structure, and from the starting structure too where the guess goes far. A few collinear magnetic orders are tried wherever a moment survives, and the relaxation keeps the starting symmetry unless such an order lowers it. All this is at 0 K, for perfectly ordered crystals, without zero-point energy, spin–orbit coupling, a Hubbard U or long-range dispersion forces. Here r²SCAN relaxes each crystal first and searches its magnetic orders. PBE0 then relaxes it again on a coarser k-mesh, and its energy is corrected to the usual mesh by the change that r²SCAN shows between the two. In HSE06, where we tested it, that leaves an error of about 2 meV per atom in an insulator, and up to 20 in a metal. Where both functionals give a crystal no moments and a gap of over 0.15 eV, and r²SCAN shows that the coarser mesh displaces its structure, that is corrected in the same way."}, "structure": {"origin_choice": 2, "cell": {"a": 10.784}, "sites": [["La", "16c", 0, 0, 0], ["Zr", "16d", 0.5, 0.5, 0.5], ["O", "8a", 0.125, 0.125, 0.125], ["O", "48f", 0.4186, 0.125, 0.125]], "relaxed_in": "PBE0", "starting_structure": "a measured one from the Crystallography Open Database", "before_relaxation": {"space_group": "Fd-3m", "origin_choice": 2, "cell": {"a": 10.786}, "sites": [["La", "16c", 0, 0, 0], ["Zr", "16d", 0.5, 0.5, 0.5], ["O", "8a", 0.125, 0.125, 0.125], ["O", "48f", 0.42, 0.125, 0.125]]}}, "values": {"volume_Å3_per_atom": 14.25, "density_g_per_cm3": 6.06, "formation_energy_eV_per_atom": -3.681, "band_gap_eV": 6.4, "least_direct_gap_eV": 6.4, "magnetic_order": "none"}, "measured": ["Measured at an unlisted temperature: a = 10.786 Å (Deiseroth and Müller-Buschbaum, Zeitschrift für anorganische und allgemeine Chemie, 1970; COD 2002248). The relaxed volume is 0.1% smaller. In the measured cell, the relaxed fractional coordinates put every atom within 0.02 Å of its measured place."], "notes_on_the_results": {"notes": ["Relaxed La₂Zr₂O₇: space group Fd-3m, 22 atoms in the primitive cell, 14.25 Å³ per atom, 6.06 g/cm³", "Neighbours: La has 8 O (2 at 2.33 and 6 at 2.63 Å, the nearest two 180° apart). Zr has 6 O at 2.10 Å [ZrO₆ octahedron, angles 83 to 97°]. O1 has 4 La at 2.33 Å. O2 has 2 Zr at 2.10 Å (131° apart) and 2 La at 2.63 Å. The shortest La–La distance is 3.81 Å, La–Zr 3.81 Å and Zr–Zr 3.81 Å.", "Formation energy: −3.681 eV per atom, from double hcp La (space group P6_3/mmc), hcp Zr (space group P6_3/mmc) and O₂ molecules.", "Magnetism: no moments.", "r²SCAN had relaxed the crystal to 14.37 Å³ per atom.", "Band gap (PBE0): 6.40 eV, direct, at Γ. On this structure r²SCAN's gap is 4.60 eV, and direct."]}, "run_times": {"this_calculation": ["r²SCAN single point, 4 runs (22 atoms): from 6 s (2×2×2 k-mesh) to 15 s (5×5×5 k-mesh) on 4 vCPUs, summing to 36 s.", "r²SCAN relaxation (22 atoms, 3×3×3 k-mesh, 5 steps): 6 s on 4 vCPUs (AMD EPYC 9R45).", "PBE0 relaxation (22 atoms, 2×2×2 k-mesh, 4 steps): 22 s on 16 vCPUs (AMD EPYC).", "r²SCAN single point with band energies, 2 runs (22 atoms, 3×3×3 k-mesh): 5 s (bands at 5 k-points) and 9 s (bands at 20 k-points) on 4 vCPUs (AMD EPYC).", "PBE0 single point (22 atoms, 16 k-points): 13 s on 16 vCPUs (AMD EPYC).", "Together these used 13 vCPU-minutes."]}}